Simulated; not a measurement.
{"material": "amorphous SiO₂/largely crystalline HfO₂ with an oxide layer of 75% Zr and 25% Pm", "family": "dipole layers between amorphous silica and largely crystalline hafnia", "design": {"dopant": "Zr", "codopant": "Pm", "share": 25}, "added_cations_1e14_per_cm2": {"Pm": 1.81, "Zr": 5.44}, "method": "Learned potentials made this structure. NEP89 quenched the two films, and PET-MAD relaxed them, and then, with every mass set to 25 u, melted the middle of the stack at 5000 K, held it at 3200 K for 4.5 ps, cooled it to 1400 K in 9 ps and then to 100 K, and relaxed it. r²SCAN in our DFT code at 500 eV (PAW, Γ point, dipole correction) then relaxed it for up to 12 steps, towards 0.12 eV/Å. Atoms tagged 0 stayed where the potentials put them, and those tagged 2 moved as one body. The undoped stacks' and crystalline oxides' values were calculated beforehand in our DFT code, with the same PAW files. A threshold shift is the vacuum step of a blank, which is the same stack with a layer of HfO₂, less this stack's. The learned potential is poor for open 4f shells, so it melted La in place of Pm, and only the DFT relaxation tells the two apart. There Pm is trivalent, with its 4f electrons held in the core, so their levels are left out of the gap.", "check_against_measurements": "This method missed its check: for six elements, differences between mean shifts were 0.32 V off, where 0.25 was allowed and predicting no change gives 0.44. That supports a large change's direction, and not its size. The other quantities are unchecked. No measured shift was compared for Pm. No measured shift was compared for Zr.", "limits": "There is no silicon channel, gate metal or fixed charge, and the layer was put at the interface by hand. The potentials have no explicit long-range electrostatics. PET-MAD's energies favour large dipoles more than r²SCAN's do, so it probably exaggerates differences between layers. The slab's free faces can set its gap. The melt's height is fixed by an assumed volume for each oxide, which the added thickness mostly repeats.", "note": "This is one small glass. Its step scatters from glass to glass by 0.6 to 1.2 V, depending on the layer, so only the mean of many is a prediction. A state's shares are as our DFT code divides it among the atoms, and another division would give other shares.", "caution": "Some of these results are doubtful; see the notes after them.", "zero_of_the_shifts": "The blank only adds HfO₂ to HfO₂, which should shift nothing, yet its vacuum step lies 0.26 ± 0.05 V from that of the stack with no layer, for an unknown cause. So the zero of these shifts is unsure by about that much, and those from the blank were mostly more negative than the measured ones. This layer's mean shift is negative from the blank and positive from the stack with no layer, so the calculation doesn't show which way it moves a threshold.", "threshold_shift_of_all_cells_V": {"mean": -0.224, "standard_error": 0.069, "cells": 126, "mean_from_the_stack_with_no_layer": 0.037}, "r2SCAN": {"vacuum_step_hafnia_less_silica_eV": -0.354, "slab_gap_eV": 3.214, "highest_filled_state_shares": {"O": 0.94, "Si": 0.0, "Hf": 0.05, "Zr": 0.0, "Pm": 0.0}, "lowest_empty_state_shares": {"O": 0.41, "Si": 0.01, "Hf": 0.29, "Zr": 0.28, "Pm": 0.01}, "threshold_shift_V": -0.394, "largest_force_left_eV_per_angstrom": 1.815, "dopants": {"Pm": {"effective_coordination_number": 4.39, "oxygen_bond_angstrom": 2.288, "share_of_its_oxygens_on_Si": 0.6, "share_of_its_oxygens_on_Hf": 0.2}, "Zr": {"effective_coordination_number": 5.16, "oxygen_bond_angstrom": 2.078, "share_of_its_oxygens_on_Si": 0.08, "share_of_its_oxygens_on_Hf": 0.83}}, "Si_O_Si_bridges": 45, "oxygens_on_one_Si": 6, "O_O_bonds": 0}, "structure_from_the_learned_potentials": {"cell_angstrom": [10.5, 10.5, 29.0], "elements": "O Si Si O Si Si O O O O O O O O Si Si O Si O O Si O Si O O O O O O O O O Si Si Si Si O Si O O O O O O O O O Si Si Si O O Si O Si Si Si O O Si O Si O O O O O O O O Si O O O O Hf O Hf Hf O O Hf O O Hf O O O O O O O O O Hf O O O O Hf Hf O Hf Hf Hf O O Hf O Hf O O Hf Hf Hf O Hf O Hf Hf O Hf O O O O O O O O O O O O Hf O O Hf O O Hf Hf O O O O Zr O O Zr O O O Zr O Zr O O O O O Zr Zr O Pm O Pm", "tags": "00111101010010011110101010000111100000111001111110000100010111100000100121211221211121122222111212121221122221222221121211111112212111122221121211111111111111111111111", "positions_angstrom": [[3.792, 8.636, 7.644], [7.759, 6.128, 5.911], [9.77, 1.095, 9.44], [4.798, 9.498, 12.174], [0.074, 8.683, 8.972], [0.537, 7.999, 11.867], [2.529, 9.743, 5.715], [3.941, 5.28, 9.811], [0.84, 8.974, 7.518], [9.643, 7.359, 8.927], [9.82, 1.981, 8.046], [0.315, 0.647, 6.026], [0.969, 8.49, 10.334], [5.934, 2.507, 5.62], [5.158, 8.145, 8.385], [4.619, 0.271, 11.21], [8.056, 3.668, 11.797], [3.182, 1.206, 9.038], [4.227, 1.593, 12.1], [5.305, 6.587, 8.003], [0.842, 1.557, 11.98], [7.894, 6.068, 7.522], [4.712, 5.412, 11.215], [7.062, 10.428, 5.575], [6.508, 3.074, 9.664], [6.581, 5.103, 5.463], [7.075, 1.338, 7.773], [5.059, 8.904, 5.337], [7.426, 7.683, 5.502], [5.261, 8.284, 9.978], [3.304, 9.272, 14.92], [5.968, 0.632, 10.347], [7.365, 4.226, 10.429], [0.003, 4.905, 6.05], [1.467, 10.311, 6.8], [2.9, 5.617, 5.844], [6.392, 8.9, 7.642], [5.436, 4.038, 5.928], [4.114, 4.152, 12.037], [4.461, 6.809, 12.0], [8.582, 1.473, 10.522], [0.161, 3.307, 5.896], [8.515, 2.015, 5.724], [6.297, 5.333, 10.916], [10.35, 6.502, 11.816], [0.604, 1.323, 10.391], [3.071, 2.608, 9.916], [8.424, 2.095, 12.036], [6.088, 1.613, 9.027], [7.073, 1.446, 6.154], [10.377, 5.223, 7.649], [4.625, 1.343, 8.352], [3.629, 8.592, 6.008], [8.621, 4.893, 9.666], [6.535, 8.962, 6.004], [9.963, 1.967, 6.426], [4.356, 5.309, 8.268], [9.93, 8.982, 12.505], [9.2, 5.596, 5.329], [3.35, 2.826, 11.511], [3.361, 0.056, 10.182], [5.434, 8.104, 11.594], [9.649, 10.026, 9.119], [1.372, 5.433, 5.376], [4.016, 4.548, 5.257], [2.956, 5.472, 7.469], [5.168, 4.098, 7.543], [2.117, 0.875, 7.873], [9.965, 2.162, 12.645], [3.246, 7.139, 5.436], [9.157, 5.873, 8.502], [7.412, 1.563, 13.158], [4.266, 7.418, 23.743], [1.035, 3.913, 19.695], [0.769, 10.232, 23.698], [4.291, 1.619, 17.091], [7.636, 1.609, 16.353], [0.768, 3.612, 22.208], [4.269, 8.864, 22.221], [9.514, 1.208, 17.966], [6.02, 5.027, 21.727], [2.658, 5.012, 19.396], [9.176, 3.711, 17.911], [4.701, 7.158, 15.585], [4.268, 3.611, 22.21], [1.769, 7.795, 12.957], [5.676, 1.462, 18.536], [6.02, 10.277, 21.737], [0.767, 4.977, 23.683], [7.766, 10.231, 23.698], [7.77, 4.978, 23.683], [2.518, 5.026, 21.727], [7.77, 8.993, 20.052], [7.265, 6.351, 16.6], [2.305, 10.129, 19.455], [7.766, 2.174, 23.739], [7.393, 9.296, 15.44], [7.766, 7.418, 23.742], [7.556, 3.564, 20.111], [6.017, 6.273, 23.313], [1.784, 0.053, 14.768], [4.266, 2.172, 23.741], [0.768, 8.865, 22.224], [0.508, 2.687, 18.218], [7.642, 2.467, 18.447], [2.519, 2.497, 21.926], [9.518, 7.751, 21.932], [7.768, 8.864, 22.222], [9.517, 10.277, 21.742], [6.198, 5.014, 19.693], [6.017, 7.75, 21.93], [2.517, 10.278, 21.739], [9.517, 6.272, 23.313], [9.516, 1.03, 23.322], [2.518, 6.273, 23.313], [0.882, 1.092, 19.618], [0.771, 7.793, 17.848], [0.768, 2.174, 23.738], [9.566, 10.388, 19.631], [6.017, 1.026, 23.32], [1.518, 0.409, 12.841], [8.782, 10.416, 16.392], [4.215, 9.468, 20.06], [7.807, 0.934, 19.777], [0.706, 8.996, 20.046], [7.686, 6.32, 19.742], [2.542, 1.751, 15.313], [9.517, 2.498, 21.928], [4.272, 10.23, 23.695], [9.607, 6.612, 17.626], [4.269, 4.977, 23.684], [4.318, 4.114, 20.066], [1.533, 9.632, 17.703], [1.992, 6.802, 19.002], [6.076, 10.204, 19.592], [9.519, 5.026, 21.726], [6.016, 2.498, 21.927], [7.766, 3.613, 22.209], [2.518, 7.752, 21.931], [2.562, 2.46, 17.787], [5.356, 5.451, 16.731], [2.518, 1.028, 23.321], [3.968, 10.221, 17.458], [0.768, 7.418, 23.742], [1.462, 7.382, 16.026], [9.576, 5.91, 14.649], [2.515, 3.798, 15.852], [10.359, 10.331, 15.284], [2.375, 5.165, 14.363], [7.78, 7.544, 18.314], [1.84, 2.883, 12.152], [7.532, 4.04, 15.168], [4.784, 3.372, 15.739], [5.2, 9.269, 16.099], [5.312, 6.376, 18.443], [2.774, 7.245, 14.632], [6.351, 4.011, 17.85], [9.289, 9.123, 17.932], [6.87, 7.874, 12.193], [6.33, 9.088, 17.864], [5.306, 0.736, 15.498], [8.918, 5.077, 16.38], [6.556, 2.383, 14.866], [0.593, 3.782, 16.322], [8.451, 7.894, 13.741], [3.309, 4.98, 17.314], [0.269, 4.829, 13.137]]}, "structure_after_r2SCAN": {"cell_angstrom": [10.5, 10.5, 29.0], "elements": "O Si Si O Si Si O O O O O O O O Si Si O Si O O Si O Si O O O O O O O O O Si Si Si Si O Si O O O O O O O O O Si Si Si O O Si O Si Si Si O O Si O Si O O O O O O O O Si O O O O Hf O Hf Hf O O Hf O O Hf O O O O O O O O O Hf O O O O Hf Hf O Hf Hf Hf O O Hf O Hf O O Hf Hf Hf O Hf O Hf Hf O Hf O O O O O O O O O O O O Hf O O Hf O O Hf Hf O O O O Zr O O Zr O O O Zr O Zr O O O O O Zr Zr O Pm O Pm", "tags": "00111101010010011110101010000111100000111001111110000100010111100000100121211221211121122222111212121221122221222221121211111112212111122221121211111111111111111111111", "positions_angstrom": [[3.792, 8.636, 7.644], [7.759, 6.128, 5.911], [9.763, 1.041, 9.4], [4.853, 9.444, 12.208], [0.036, 8.673, 8.902], [0.712, 7.653, 11.477], [2.529, 9.743, 5.715], [3.95, 5.199, 9.798], [0.84, 8.974, 7.518], [9.576, 7.378, 8.891], [9.82, 1.981, 8.046], [0.315, 0.647, 6.026], [1.086, 8.485, 10.095], [5.934, 2.507, 5.62], [5.158, 8.145, 8.385], [4.639, 0.2, 11.222], [8.177, 3.608, 11.706], [3.183, 1.17, 9.052], [4.277, 1.55, 12.133], [5.305, 6.587, 8.003], [0.75, 1.301, 12.038], [7.894, 6.068, 7.522], [4.678, 5.326, 11.22], [7.062, 10.428, 5.575], [6.492, 3.022, 9.675], [6.581, 5.103, 5.463], [7.075, 1.338, 7.773], [5.059, 8.904, 5.337], [7.426, 7.683, 5.502], [5.202, 8.309, 9.966], [2.853, 9.154, 14.752], [5.959, 0.561, 10.323], [7.355, 4.179, 10.406], [0.003, 4.905, 6.05], [1.467, 10.311, 6.8], [2.9, 5.617, 5.844], [6.392, 8.9, 7.642], [5.436, 4.038, 5.928], [4.026, 4.075, 12.04], [4.476, 6.746, 11.935], [8.516, 1.41, 10.39], [0.161, 3.307, 5.896], [8.515, 2.015, 5.724], [6.269, 5.202, 10.98], [10.955, 6.074, 11.12], [0.557, 1.211, 10.409], [3.015, 2.547, 9.959], [8.342, 1.978, 11.904], [6.089, 1.568, 9.032], [7.073, 1.446, 6.154], [10.377, 5.223, 7.649], [4.625, 1.343, 8.352], [3.629, 8.592, 6.008], [8.579, 4.885, 9.639], [6.535, 8.962, 6.004], [9.963, 1.967, 6.426], [4.356, 5.309, 8.268], [9.92, 8.33, 12.143], [9.2, 5.596, 5.329], [3.27, 2.722, 11.555], [3.366, 0.031, 10.209], [5.444, 8.038, 11.564], [9.592, 9.996, 9.031], [1.372, 5.433, 5.376], [4.016, 4.548, 5.257], [2.956, 5.472, 7.469], [5.168, 4.098, 7.543], [2.117, 0.875, 7.873], [9.837, 1.972, 12.594], [3.246, 7.139, 5.436], [9.157, 5.873, 8.502], [7.137, 1.496, 12.821], [3.738, 7.334, 22.979], [0.377, 3.783, 19.123], [0.241, 10.149, 22.934], [3.647, 1.687, 16.602], [7.066, 1.702, 15.672], [0.24, 3.529, 21.444], [3.741, 8.78, 21.457], [9.013, 1.152, 17.238], [5.492, 4.944, 20.963], [2.065, 4.79, 18.641], [8.641, 3.645, 17.23], [4.459, 7.172, 14.823], [3.739, 3.528, 21.446], [1.99, 7.733, 12.489], [5.142, 1.513, 17.958], [5.492, 10.194, 20.973], [0.239, 4.894, 22.919], [7.238, 10.148, 22.934], [7.242, 4.895, 22.919], [1.99, 4.942, 20.963], [7.199, 8.939, 19.307], [6.947, 6.447, 15.689], [1.848, 10.003, 18.729], [7.237, 2.09, 22.975], [6.75, 9.322, 14.71], [7.237, 7.335, 22.978], [7.01, 3.55, 19.374], [5.489, 6.19, 22.549], [1.148, -0.357, 14.992], [3.738, 2.088, 22.977], [0.24, 8.782, 21.46], [-0.035, 2.682, 17.523], [7.094, 2.428, 17.766], [1.991, 2.414, 21.162], [8.99, 7.668, 21.168], [7.24, 8.781, 21.458], [8.989, 10.194, 20.978], [5.699, 5.026, 18.934], [5.489, 7.667, 21.166], [1.989, 10.195, 20.975], [8.989, 6.189, 22.549], [8.988, 0.947, 22.558], [1.989, 6.19, 22.549], [0.487, 0.987, 18.775], [0.128, 7.695, 17.203], [0.24, 2.09, 22.974], [9.049, 10.301, 18.874], [5.489, 0.943, 22.556], [1.227, 0.115, 12.931], [8.085, 10.411, 15.763], [3.726, 9.251, 19.382], [7.31, 0.862, 19.034], [0.166, 8.855, 19.203], [7.237, 6.275, 19.099], [1.729, 1.514, 15.413], [8.989, 2.415, 21.164], [3.744, 10.146, 22.931], [9.07, 6.471, 16.93], [3.741, 4.894, 22.92], [3.819, 4.176, 19.283], [0.89, 9.596, 16.867], [1.432, 6.594, 18.13], [5.51, 10.196, 18.89], [8.99, 4.942, 20.962], [5.488, 2.415, 21.163], [7.238, 3.53, 21.445], [1.99, 7.668, 21.167], [2.13, 3.086, 17.353], [5.112, 5.39, 15.785], [1.99, 0.945, 22.557], [3.237, 10.404, 17.216], [0.24, 7.335, 22.978], [0.725, 7.566, 15.275], [9.132, 5.636, 13.923], [2.044, 3.869, 15.268], [9.561, 9.914, 14.632], [1.797, 5.136, 13.743], [7.159, 7.447, 17.639], [1.785, 2.627, 12.251], [6.558, 4.163, 14.618], [4.08, 3.253, 15.046], [4.831, 9.212, 15.367], [5.204, 6.467, 17.533], [2.414, 7.091, 14.281], [5.817, 3.981, 17.136], [8.676, 9.046, 17.203], [6.92, 7.782, 12.008], [5.791, 9.163, 17.152], [4.683, 0.768, 15.075], [8.424, 4.985, 15.681], [5.848, 2.337, 14.233], [0.063, 3.796, 15.688], [8.408, 7.858, 13.612], [2.96, 5.328, 16.276], [-0.055, 4.532, 12.52]]}, "notes_on_the_results": {"known_limit": "Where our DFT code holds a lanthanide's 4f shell in the core, it uses pslibrary's PAW files with an added f projector. That projector was set by agreement with VASP, so a repeat in VASP isn't wholly independent. "}, "run_times": ["melt and quench of 2 cells with the learned potential PET-MAD, 64 runs (167 atoms): 2,367 to 5,759 s each on 4 vCPUs (AMD EPYC, Intel Xeon).", "r²SCAN relaxation in our DFT code, 127 runs (167 atoms): 127 to 958 s each on 16 vCPUs (AMD EPYC, Intel Xeon).", "HSE06 single point in our DFT code, 4 runs (167 atoms): 510 to 1,216 s each on 16 vCPUs (AMD EPYC, Intel Xeon)."]}